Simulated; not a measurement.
{"formula": "LaIrSi", "space_group": "P2_13", "property": "phonon-limited electrical resistivity", "method": {"name": "Harmonic phonons and their coupling to the electrons by linear response in r²SCAN, without spin–orbit coupling, and then the Boltzmann equation, whose result our own script scales to the converged plasma energy", "program": "dft", "known_error": "In our tests it gave 0.35 to 1.6 times the measured resistivities of 37 compounds, and typically 0.85 times."}, "notes": ["The mesh of phonons stands for a supercell 11 Å wide. The electrons' smearing of 0.4 eV, with which the phonons were calculated, can hide a weak charge-density wave. For the sums over the Fermi surface, the phonons and their coupling were interpolated onto a much denser mesh.", "The wire is a square one along an edge of the cubic cell, whose walls scatter every electron diffusely. Wires in other directions may differ: in our two tests on cubic metals, they gave up to 7% more in NiAl, and about twice as much in ReO₃.", "Spin–orbit coupling is left out, which may matter with Ir.", "In our tests on 20 superconductors, λ in r²SCAN was typically 1.5 times the value inferred from experiment."], "caution": "Some of these results are doubtful; see the notes after them.", "structure": {"cell": {"a": 6.413}, "sites": [["La", "4a", 0.1114, 0.1114, 0.1114], ["Ir", "4a", 0.8245, 0.8245, 0.8245], ["Si", "4a", 0.4068, 0.4068, 0.4068]], "relaxed_in": "r²SCAN", "starting_structure": "a measured one from the Crystallography Open Database"}, "values": {"resistivity_300K_microohm_cm": 58, "resistivity_rise_300K_percent_per_K": 0.36, "resistivity_77K_microohm_cm": 11, "resistivity_of_8nm_wire_along_best_of_three_axes_300K_microohm_cm": 89, "current_weighted_mean_free_path_300K_nm": 6.2, "drude_lifetime_300K_fs": 13, "electronic_thermal_conductivity_by_wiedemann_franz_300K_W_per_m_K": 13, "plasma_energy_eV": 2.5, "root_mean_square_fermi_speed_1e6_m_per_s": 0.43, "states_of_both_spins_at_fermi_level_per_eV_per_atom": 0.29, "electron_phonon_coupling_lambda": 0.33, "transport_electron_phonon_coupling": 0.32, "phonon_energy_below_which_half_of_the_transport_coupling_lies_meV": 9.9, "phonon_energy_below_which_half_of_the_resistivity_at_77K_lies_meV": 8.2}, "ground_state": {"method": "r²SCAN", "program": "dft", "energy_above_hull_meV_per_atom": 0, "magnetic_order": "none"}, "notes_on_the_results": {"notes": ["A separate calculation in PBEsol, with spin–orbit coupling, gave 89 μΩ cm at 300 K, so either value may be well off.", "In μΩ cm, the resistivity is 1207 times the transport coupling, λ_tr, over the square of the plasma energy in eV, times 0.96 for how fully 300 K excites the phonons, and times 1.00 for the rest: the current favours the states that scatter least, and the bands change within kT of the Fermi level. The rise with temperature and the value at 77 K are by Ziman's formula, which at 77 K lay 10 to 80% above the full Boltzmann equation in our tests.", "The mean free path isn't scaled to the converged plasma energy, and its convergence with the mesh for the Fermi surface wasn't checked. With an eighth of the points on the mesh for the Fermi surface, the resistivity comes out within 1%, and the wire's differs by under 1%. The full mesh's density of states is within 3% of the converged one. The phonons' own mesh wasn't refined. At q = (0.5, 0, 0) and q = (0.5, 0.5, 0.5) in the reciprocal axes of the cell that is given, where a distortion would double the primitive cell, the phonons are merely interpolated, so an instability there could be missed.", "The remaining notes are on the crystal's structure and ground state.", "Learned potentials relaxed some other structures of this formula and put them higher, and DFT didn't calculate them, so one may still be lower."]}, "run_times": {"this_property": ["r²SCAN single point, 2 runs (12 atoms): 5 s (32 k-points) and 19 s (432 k-points) on 4 vCPUs (AMD EPYC).", "r²SCAN relaxation (12 atoms, 128 k-points, 3 steps): 11 s on 4 vCPUs (AMD EPYC).", "r²SCAN DFPT electron–phonon coupling with its ground state, Boltzmann resistivity and Eliashberg equations (12 atoms, 108 k-points, 4-point q-mesh, 2,048-point fine k- and q-mesh): 23 min on 32 vCPUs (AMD EPYC).", "Together these used 12 vCPU-hours."]}}